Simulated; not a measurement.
{"formula": "ZrNbMn4", "space_group": "R3m", "property": "magnetic moments under pressure", "method": {"name": "r²SCAN, from cells of slightly less and more volume with the shape and atoms relaxed, at 0 K", "program": "dft", "known_error": "In our tests of r²SCAN on three strongly magnetic metals, the net moment's fall with pressure was within 12% of the measured one in two of them, but three times too small in YFe₂, and in 29 crystals whose d ln m/d ln V was 1 or more, another meta-GGA found no magnetic order in half, and typically differed by a factor of two in the rest."}, "notes": ["r²SCAN can give V, Cr or Mn moments that are too large, or that the real metal lacks, and may then make it far too soft. In one test, on ten metals in which a third or more of the atoms were of those elements and had at least 1 μB, three bulk moduli were 24 to 43% below the measured ones, and the rest within 18%.", "The remaining notes are on the crystal's structure and ground state.", "r²SCAN can give a metal moments that are too large, or that the real one lacks, and can choose the wrong order.", "r²SCAN's large moments on Mn made several metals' volumes over 5% too large in our tests."], "values": {"log_moment_slope_with_log_volume": 1.51, "hydrostatic_bulk_modulus_GPa": 86.5}, "structure": {"cell": {"a": 5.2, "c": 12.103}, "sites": [["Zr", "3a", 0, 0, 0], ["Nb", "3a", 0, 0, 0.2539], ["Mn", "3a", 0, 0, 0.6277], ["Mn", "9b", 0.1665, 0.8335, 0.4612]], "relaxed_in": "r²SCAN", "starting_structure": "a calculated one from the Alexandria database"}, "ground_state": {"method": "r²SCAN", "program": "dft", "energy_above_hull_meV_per_atom": 47, "magnetic_order": "ferrimagnetic"}, "notes_on_the_results": {"notes": ["With 2% less and more volume (steps of 0.02 in ln V), and the shape and atoms relaxed, in the same magnetic order, the pressure changes by +1.74 and −1.72 GPa, which is a bulk modulus of 86.5 GPa. Each 1% of volume changes a by 0.32% and c by 0.36%.", "The integral of the spin density's size, which is 2.55 μB per atom, changes by −3.20% when squeezed and by +2.85% when stretched, so d ln m/d ln V is 1.51. The net moment changes by −0.050 and +0.046 μB per formula unit.", "The remaining notes are on the crystal's structure and ground state.", "The crystal's relaxation began in space group F-43m with 6 atoms in the primitive cell, and didn't keep that symmetry."]}, "run_times": {"this_property": ["r²SCAN relaxation in a fixed cell, 5 runs (6 atoms, 1,024 k-points, spin-polarised): from 13 s to 30 s (both of those: 2 steps) on 16 vCPUs (Intel Xeon), summing to 1.8 min."]}}